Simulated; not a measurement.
{"formula": "K6ZnO4", "space_group": "P6_3mc", "property": "spin–orbit splittings at the band edges", "method": {"name": "r²SCAN with spin–orbit coupling", "program": "dft", "known_error": "In our tests on 11 semiconductors with no atom heavier than tellurium, r²SCAN's split-off energies were typically 5% under the measured ones (in Carrier and Wei, arXiv:cond-mat/0403409), while its gaps are usually too narrow, and its spin splittings have had only one test against measurement (Sakano et al., arXiv:1205.3005)."}, "notes": ["The bands, and so the gap, were made self-consistent with spin–orbit coupling, with no atom moved.", "Coordinates of k are in the reciprocal axes of the conventional cell.", "The remaining notes are on the crystal's structure and ground state.", "The gap of an oxide of Zn, Cd, In or tetravalent Sn in r²SCAN is often half the real one."], "values": {"r²SCAN_gap_without_the_coupling_eV": 2.11, "r²SCAN_gap_with_the_coupling_eV": 2.1, "valence_top_at": "near k = (0.17, 0.08, 0)", "conduction_bottom_at": "Γ", "valence_spin_splitting_meV": 5, "conduction_spin_splitting_meV": 0, "conduction_spin_splitting_coefficient_α_eV_Å": "under 0.05"}, "structure": {"cell": {"a": 8.417, "c": 6.551}, "sites": [["K", "6c", 0.1456, 0.8544, 0], ["K", "6c", 0.465, 0.535, 0.3274], ["Zn", "2b", "1/3", "2/3", 0.7172], ["O", "2b", "1/3", "2/3", 0.0247], ["O", "6c", 0.2002, 0.7998, 0.6174]], "relaxed_in": "r²SCAN", "starting_structure": "a calculated one from the Alexandria database"}, "ground_state": {"method": "r²SCAN", "program": "dft", "energy_above_hull_meV_per_atom": 0, "magnetic_order": "none"}, "notes_on_the_results": {"notes": ["Without the coupling, neither edge is a threefold level that lies clear of the other bands, so no split-off energy is given.", "Spins at the valence edge: the band's two branches lie 5.3 meV apart. The edge lies 0.190 Å⁻¹ from Γ, where time reversal makes them meet, and 13 meV higher than the band there. That is more than the splitting, so the edge has been moved by something else, and no linear coefficient describes it. Close to Γ the band's branches part by 2αk, with α of 0.05 eV Å across [0 0 1] and next to nothing along it, which doesn't count as the edge's.", "Spins at the conduction edge: the band's two branches lie within 1 meV of each other. Near Γ they have no splitting that is linear in k, or one with a coefficient under 0.05 eV Å."]}, "run_times": {"this_property": ["r²SCAN+SOC single point with band energies (22 atoms, 36 k-points, with a search for the band edges over many further k-points): 64 s on 16 vCPUs (AMD EPYC)."]}}